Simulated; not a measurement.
{"formula": "MnRhO4", "space_group": "I4_1md", "property": "relaxed structure and formation energy", "method": {"name": "r²SCAN+U (U = 1.7 eV on Mn)", "program": "dft", "known_error": "On oxides and halides with a U in our tests, it missed measured formation enthalpies by 0.03 eV per atom and volumes by 1% on average. Its competing phases and elements may have used any of our builds. Put on one zero, their energies agreed within 0.13 meV per atom in nine of ten, but about one magnetic run in fifty ended in another state."}, "notes": ["A learned potential took the relaxation's first steps, and DFT finished it. No distortion of lower symmetry was looked for, except any that an order of spins or orbitals brings, so the crystal may be unstable against one.", "The hull is built from a list of measured and predicted phases of these elements, in the same method. Most of those were relaxed by a learned potential and then loosely by DFT, which in a few left the potential's cell as it was.", "The energies of the metals with a U, and of O₂, F₂ and Cl₂, each have a shift that is fitted to measured formation enthalpies.", "The states at the Fermi level are averaged over about 0.1 eV.", "A label such as O1 counts that element's sites, in the structure's order.", "The formation energy is relative to Mn's fitted energy, fcc Rh and O₂'s fitted energy.", "Our list of phases has no other structure of this formula, so none was compared.", "The calculation leaves out spin–orbit coupling, which is strong on Rh, and can change or remove the moments, and with them the order and any gap.", "r²SCAN+U can choose the wrong magnetic order, or give one to a crystal that really has none."], "caution": "Some of these results are doubtful; see the notes after them.", "values": {"formation_energy_eV_per_atom": -1.423, "energy_above_hull_meV_per_atom": 22, "band_gap_eV": 0.0, "states_at_fermi_level_per_eV_per_atom": 0.12, "unenhanced_sommerfeld_coefficient_mJ_per_K2_per_mol_of_atoms": 0.27, "density_g_per_cm3": 6.23, "volume_Å3_per_atom": 9.86, "magnetic_order": "ferrimagnetic", "kind_of_order_is_decided_in_this_method": true, "net_moment_μB_per_formula_unit": 2.0, "dimensions_of_bonding": 3, "is_polar": true, "nearest_neighbours_Å": {"Mn–O": 1.89, "Rh–O": 1.93}, "neighbours": {"Mn": "6 O (4 at 1.89 and 2 at 1.91 Å) [MnO₆ octahedron, angles 81 to 99°]", "Rh": "6 O (2 at 1.93, 2 at 1.96 and 2 at 1.99 Å) [RhO₆ octahedron, angles 77 to 103°]", "O1": "2 Mn at 1.89 and 1.91 Å and 1 Rh at 1.99 Å", "O2": "1 Mn at 1.89 Å and 2 Rh at 1.93 and 1.96 Å"}, "shortest_distances_of_other_pairs_Å": {"Mn–Rh": 2.98, "Mn–Mn": 3.48, "Rh–Rh": 3.48}, "lowest_mixture_of_other_formulas": [{"formula": "MnO2", "space_group": "P4_2/mnm", "share_of_atoms": 0.5, "formation_energy_eV_per_atom": -1.836, "structure_is_from": "the Materials Project"}, {"formula": "RhO2", "space_group": "P4_2/mnm", "share_of_atoms": 0.5, "formation_energy_eV_per_atom": -1.055, "structure_is_from": "the Materials Project"}], "energy_above_that_mixture_meV_per_atom": 22}, "structure": {"cell": {"a": 6.297, "c": 5.968}, "sites": [["Mn", "4a", 0, 0, 0], ["Rh", "4a", 0, 0, 0.5006], ["O", "8b", 0, 0.196, 0.2401], ["O", "8b", 0, 0.1943, 0.7579]], "relaxed_in": "r²SCAN+U (U = 1.7 eV on Mn)", "before_relaxation": {"source": "a calculated one from the Alexandria database", "space_group": "I4_1md", "cell": {"a": 6.428, "c": 6.107}, "sites": [["Mn", "4a", 0, 0, 0], ["Rh", "4a", 0, 0, 0.4967], ["O", "8b", 0, 0.195, 0.2415], ["O", "8b", 0, 0.195, 0.7519]]}}, "notes_on_the_results": {"notes": ["Through its 6 O, Mn shares edges with 2 Rh, and corners with 4 Mn (Mn–O–Mn 133°) and 4 Rh. Through its 6 O, Rh shares edges with 2 Mn, and corners with 4 Mn and 4 Rh (Rh–O–Rh 127°).", "The relaxed crystal is itself among the listed phases, one from Alexandria.", "Occupations of the d shells' natural orbitals, out of 1 for each spin, with U = 1.7 eV on Mn: Mn, majority 0.99 × 2, 0.98, 0.52, 0.47 and minority 0.31, 0.30, 0.15 × 2, 0.08.", "The electrons with a U may settle in several states, and this is the lowest that a search found in this cell.", "Its electrons could fill whole bands, but these overlap the next by at least 0.70 eV.", "The crystal comes out as a metal with its U, which suits insulators: a U favours moments, and an order of charges or orbitals that would open a gap can be missed."]}, "run_times": {"relaxation_and_ground_state": ["The learned potential PET-OMat, first guess at the structure, which DFT may not use (12 atoms): 11 s on 4 vCPUs (AMD EPYC).", "r²SCAN+U single point, 23 runs (12 atoms): from 8 s (72 k-points, spin-polarised) to 39 s (7×7×7 k-mesh, spin-polarised) on 4 vCPUs, summing to 6.8 min.", "r²SCAN+U single point, 9 runs (spin-polarised): from 11 s to 17 s (both of those: 24 atoms, 108 k-points, light settings) on 16 vCPUs (AMD EPYC), summing to 2.2 min.", "r²SCAN+U search for the lowest filling of the orbitals, 2 runs (12 atoms, 3×3×3 k-mesh, spin-polarised, light settings): 9 to 55 s each on 4 vCPUs (AMD EPYC).", "r²SCAN+U relaxation, 2 runs (12 atoms, spin-polarised, 6 steps): 17 s (192 k-points) and 19 s (7×7×7 k-mesh) on 16 vCPUs (AMD EPYC).", "r²SCAN+U single point with band energies, 3 runs (12 atoms, 9×9×9 k-mesh, spin-polarised): from 13 s (bands at 10 k-points) to 23 s (bands at 163 k-points) on 16 vCPUs (AMD EPYC), summing to 53 s.", "Together these used 91 vCPU-minutes."]}}